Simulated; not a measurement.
{"material": "amorphous Si₉₁Sr₉ oxide", "nominal_atomic_percent": {"O": 65.64, "Si": 31.27, "Sr": 3.09}, "how_its_cells_were_made": "The learned potential PET-MAD-S 1.6 cooled 6 melts of about 99 atoms (starting temperature 4200 to 4400 K) at 91 to 96 K/ps, with its pressure corrected to DFT's, to 45% of their starting temperature, and then to 300 K in a few ps. VASP, in r²SCAN+rVV10 without spin, then relaxed each glass's atoms and volume at 0 K. Springs kept the hot anions from pairing. So fast a quench leaves more disorder than a real glass has, and the composition may really crystallise or unmix.", "cell": "Number 5 of 6. One cell's values scatter about the glass's.", "atoms_in_the_cell": {"O": 65, "Si": 31, "Sr": 3}, "structure": {"method": "A learned potential's quench, last relaxed in r²SCAN+rVV10 by our DFT code.", "cubic_cell_side_angstrom": 11.397, "positions_angstrom": {"O": [[2.07, 10.87, 6.57], [6.81, 0.21, 1.77], [0.87, 0.21, 1.93], [8.86, 5.85, 8.71], [4.08, 0.93, 6.13], [7.93, 6.75, 5.79], [2.45, 3.15, 10.24], [1.08, 2.66, 1.03], [5.9, 0.04, 4.26], [4.26, 9.83, 5.52], [3.36, 3.9, 1.31], [8.5, 11.08, 3.77], [7.36, 4.46, 6.91], [6.97, 3.33, 10.36], [6.19, 2.25, 8.27], [2.71, 6.75, 1.52], [4.94, 10.42, 0.37], [10.26, 7.94, 7.81], [0.51, 6.38, 4.82], [5.98, 2.65, 5.7], [0.29, 11.1, 8.59], [6.79, 0.65, 10.51], [9.63, 10.39, 10.12], [1.73, 8.64, 5.42], [2.32, 10.71, 3.93], [9.49, 8.81, 4.78], [4.67, 7.95, 10.88], [3.11, 1.0, 8.63], [6.23, 11.2, 6.92], [11.3, 6.16, 9.62], [7.33, 7.98, 3.51], [8.33, 2.14, 6.72], [7.35, 2.05, 3.51], [9.56, 4.91, 5.23], [6.36, 6.95, 9.1], [8.94, 11.03, 6.94], [7.15, 4.55, 4.31], [7.49, 9.72, 8.68], [11.16, 0.88, 11.0], [2.41, 0.75, 11.21], [7.4, 9.72, 11.37], [5.03, 5.29, 10.59], [9.68, 1.33, 8.84], [0.97, 1.54, 4.25], [1.83, 2.15, 6.72], [10.16, 5.78, 0.74], [3.1, 7.02, 4.04], [11.16, 5.5, 7.24], [0.58, 7.63, 0.23], [2.6, 9.22, 0.77], [6.07, 4.01, 1.22], [4.84, 5.72, 2.62], [3.65, 6.59, 8.78], [7.53, 5.75, 11.08], [4.65, 8.34, 2.11], [7.28, 9.12, 6.05], [1.32, 5.1, 11.33], [10.75, 1.48, 6.31], [4.68, 1.98, 10.45], [8.63, 7.9, 10.25], [1.06, 8.17, 2.86], [4.96, 3.24, 3.39], [11.07, 10.67, 4.12], [0.49, 3.83, 5.39], [9.78, 9.37, 2.1]], "Si": [[6.19, 2.01, 9.87], [6.46, 10.99, 0.33], [0.61, 2.24, 5.65], [4.22, 8.99, 0.64], [2.06, 3.75, 0.36], [2.68, 9.98, 5.33], [3.16, 1.65, 10.1], [3.89, 6.99, 2.61], [10.33, 6.48, 8.33], [1.0, 1.09, 0.59], [10.63, 0.19, 9.63], [4.74, 4.2, 2.11], [1.55, 7.49, 4.25], [7.17, 0.44, 3.32], [0.93, 0.08, 3.52], [6.37, 3.13, 4.2], [1.67, 8.01, 1.33], [5.18, 11.2, 5.68], [6.93, 2.89, 6.98], [7.98, 5.18, 5.57], [9.46, 1.17, 7.25], [11.09, 5.21, 5.63], [8.33, 9.49, 10.05], [7.51, 10.23, 7.16], [9.68, 9.94, 3.55], [11.4, 6.13, 11.27], [2.77, 0.88, 7.07], [4.86, 6.74, 9.77], [7.82, 6.6, 9.7], [7.96, 8.14, 4.93], [6.39, 4.6, 11.16]], "Sr": [[8.56, 7.45, 1.53], [1.96, 5.09, 8.67], [11.14, 9.73, 6.73]]}}, "density": {"method": "The volume that VASP's r²SCAN+rVV10 gave after the learned potential's quench.", "known_error": "It was 4% from the measured density (root mean square) in 45 oxide glasses and dense films.", "g_per_cm3": 2.44}, "thermal_conductivity": {"method": "Calculated by the harmonic theory of Allen and Feldman, in r²SCAN+rVV10 without spin, by our plane-wave PAW DFT code. That relaxed the cell's atoms again at its volume, to 0.003 eV/Å, and found its force constants by perturbation theory, at 500 eV and Γ. They were interpolated to 4×4×4 wavevectors, with the long-ranged forces of the Born charges. A mode's diffusivity sums its couplings to the others by the heat flux, and we gave that sum's delta function a Gaussian's standard deviation of 1.5 meV, which is four spacings of the lower half of the modes. The modes have Bose–Einstein statistics, and the structure is frozen at every temperature. Anharmonicity, the long free paths of sound waves, any electrons' heat and a film's interfaces are left out.", "known_error": "It usually reads low, and it failed its check on films. For about 55 bulk oxide glasses at room temperature, it gave a median 0.8 of the measured value, and 0.65 to 1.1 for eight in ten. About a quarter of those were measured as diffusivities, which we multiplied by our own heat capacities. For 19 oxide and nitride films the median was 0.8 too, but that range was 0.5 to 1.6, and it predicted the changes between one laboratory's films no better than assuming none. In–Zn and In–Ga–Zn oxides read 0.45 to 0.75, and no oxide of Hf or Zr could be checked. Other temperatures are nearly unchecked, and the cold values can be much lower still, as Si₃N₄'s was at 100 K.", "at_300_k_w_per_m_k": 0.834, "along_x_y_and_z_at_300_k_w_per_m_k": [0.824, 0.828, 0.851], "by_temperature_w_per_m_k": {"100 K": 0.418, "150 K": 0.577, "200 K": 0.69, "250 K": 0.772, "300 K": 0.834, "400 K": 0.922, "500 K": 0.979, "600 K": 1.02}}, "dielectric_response": {"method": "Perturbation theory in r²SCAN+rVV10 by our DFT code, on a shifted 2×2×2 mesh, with the ions' part from the harmonic modes at Γ. One soft mode can dominate that part in a cell.", "known_error": "These weren't themselves checked against measurements. In 356 oxide cells both constants were a median 2% above those of a method in VASP, whose static constant erred by about 25% against measured oxides. That one was 1.6 to 1.8 times too high for five of nine films with much La or Zr, and only 0.4 to 0.6 of the four highest measured constants, those of Nb₂O₅, SrTa₂O₆, LaLuO₃ and a bismuth borate.", "electronic_dielectric_constant": 2.23, "static_dielectric_constant": 4.39, "mean_born_charges_e": {"O": -1.63, "Si": 3.19, "Sr": 2.34}}, "run_times": ["r²SCAN+rVV10 relaxation, perturbation theory with a field and Allen–Feldman sums in our DFT code (99 atoms): 395 s on 16 vCPUs (AMD EPYC)."]}